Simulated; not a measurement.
{"material": "amorphous Si₇₅Ca₂₅ oxynitride with 51% N", "nominal_atomic_percent": {"Ca": 10.44, "N": 29.7, "O": 28.54, "Si": 31.32}, "how_its_cells_were_made": "The learned potential PET-MAD-S 1.6 cooled 6 melts of about 101 atoms (starting temperature 3800 to 4200 K) at 83 to 92 K/ps, with its pressure corrected to DFT's, to 45% of their starting temperature, and then to 300 K in a few ps. VASP, in r²SCAN+rVV10 without spin, then relaxed each glass's atoms and volume at 0 K. Springs kept the hot anions from pairing. So fast a quench leaves more disorder than a real glass has, and the composition may really crystallise or unmix.", "cell": "Number 6 of 6. One cell's values scatter about the glass's.", "atoms_in_the_cell": {"Ca": 10, "N": 30, "O": 29, "Si": 32}, "structure": {"method": "A learned potential's quench, last relaxed in r²SCAN+rVV10 by our DFT code.", "cubic_cell_side_angstrom": 11.015, "positions_angstrom": {"Ca": [[7.51, 2.45, 7.41], [3.57, 1.36, 5.63], [4.69, 5.46, 0.78], [4.41, 3.99, 8.08], [7.74, 7.62, 4.51], [3.75, 10.61, 2.47], [8.37, 3.26, 0.73], [3.92, 4.9, 4.0], [10.25, 7.27, 7.39], [10.06, 8.26, 1.47]], "N": [[6.96, 5.26, 0.04], [2.73, 10.18, 10.47], [7.57, 5.71, 2.94], [6.93, 4.64, 8.11], [9.52, 5.78, 1.08], [2.45, 10.85, 7.56], [7.04, 9.79, 10.56], [10.24, 2.11, 0.05], [10.24, 4.73, 3.84], [9.64, 4.75, 7.17], [1.07, 1.07, 9.78], [10.65, 1.69, 3.55], [3.98, 9.65, 5.57], [1.87, 3.33, 4.13], [0.66, 6.63, 2.81], [7.86, 9.57, 7.9], [1.59, 8.41, 6.2], [3.76, 1.53, 9.39], [2.1, 8.68, 1.3], [1.36, 0.57, 1.63], [7.49, 7.83, 1.03], [5.17, 1.16, 3.6], [1.32, 5.69, 5.55], [0.53, 8.9, 8.61], [6.93, 7.35, 9.21], [3.43, 8.45, 8.11], [8.02, 6.96, 6.73], [2.85, 8.44, 3.76], [9.48, 8.12, 10.08], [5.28, 10.45, 8.27]], "O": [[8.02, 0.63, 4.06], [7.66, 4.62, 5.41], [4.86, 5.95, 9.06], [4.31, 1.59, 1.07], [3.3, 7.25, 10.44], [0.79, 3.13, 6.67], [3.32, 3.83, 6.15], [4.48, 3.77, 10.43], [8.36, 3.06, 3.44], [10.61, 9.91, 2.99], [9.31, 2.29, 5.83], [2.18, 2.84, 0.31], [9.68, 10.92, 9.3], [6.58, 10.16, 2.35], [5.64, 7.89, 3.87], [9.87, 2.24, 8.28], [4.97, 3.81, 2.41], [6.73, 1.13, 9.15], [5.73, 8.27, 6.82], [2.55, 6.12, 7.87], [10.97, 9.85, 0.14], [1.73, 10.86, 4.32], [10.05, 7.27, 4.96], [5.25, 2.0, 7.18], [3.28, 6.29, 2.29], [0.41, 3.87, 1.86], [4.79, 8.95, 0.91], [6.81, 1.76, 1.82], [3.82, 6.79, 5.57]], "Si": [[0.39, 3.26, 3.4], [2.48, 0.37, 9.16], [0.06, 6.2, 4.45], [3.61, 6.96, 8.84], [1.78, 3.98, 5.67], [4.34, 8.14, 4.68], [10.4, 1.33, 9.55], [6.6, 5.7, 9.42], [0.88, 1.83, 0.34], [1.44, 10.15, 0.62], [0.47, 0.2, 3.12], [9.11, 1.85, 4.26], [5.24, 2.26, 2.26], [7.87, 8.24, 10.31], [10.7, 5.34, 2.09], [7.84, 6.11, 1.29], [6.92, 10.42, 8.97], [3.68, 2.47, 10.82], [2.34, 6.82, 6.34], [1.86, 9.26, 7.74], [6.44, 9.2, 1.02], [5.15, 1.08, 8.51], [3.35, 8.73, 0.11], [10.37, 9.44, 9.63], [7.17, 8.07, 7.64], [6.71, 0.62, 3.06], [10.23, 3.23, 7.01], [4.57, 9.36, 7.22], [2.19, 7.44, 2.53], [2.29, 9.44, 5.01], [8.05, 5.3, 6.93], [8.36, 4.64, 3.92]]}}, "density": {"method": "The volume that VASP's r²SCAN+rVV10 gave after the learned potential's quench.", "known_error": "It was 4% from the measured density (root mean square) in 45 oxide glasses and dense films.", "g_per_cm3": 2.71}, "thermal_conductivity": {"method": "Calculated by the harmonic theory of Allen and Feldman, in r²SCAN+rVV10 without spin, by our plane-wave PAW DFT code. That relaxed the cell's atoms again at its volume, to 0.003 eV/Å, and found its force constants by perturbation theory, at 500 eV and Γ. They were interpolated to 4×4×4 wavevectors, with the long-ranged forces of the Born charges. A mode's diffusivity sums its couplings to the others by the heat flux, and we gave that sum's delta function a Gaussian's standard deviation of 1.5 meV, which is four spacings of the lower half of the modes. The modes have Bose–Einstein statistics, and the structure is frozen at every temperature. Anharmonicity, the long free paths of sound waves, any electrons' heat and a film's interfaces are left out.", "known_error": "It usually reads low, and it failed its check on films. For about 55 bulk oxide glasses at room temperature, it gave a median 0.8 of the measured value, and 0.65 to 1.1 for eight in ten. About a quarter of those were measured as diffusivities, which we multiplied by our own heat capacities. For 19 oxide and nitride films the median was 0.8 too, but that range was 0.5 to 1.6, and it predicted the changes between one laboratory's films no better than assuming none. In–Zn and In–Ga–Zn oxides read 0.45 to 0.75, and no oxide of Hf or Zr could be checked. Other temperatures are nearly unchecked, and the cold values can be much lower still, as Si₃N₄'s was at 100 K.", "at_300_k_w_per_m_k": 0.911, "along_x_y_and_z_at_300_k_w_per_m_k": [0.922, 0.853, 0.959], "by_temperature_w_per_m_k": {"100 K": 0.418, "150 K": 0.607, "200 K": 0.741, "250 K": 0.839, "300 K": 0.911, "400 K": 1.01, "500 K": 1.07, "600 K": 1.11}}, "dielectric_response": {"method": "Perturbation theory in r²SCAN+rVV10 by our DFT code, on a shifted 2×2×2 mesh, with the ions' part from the harmonic modes at Γ. One soft mode can dominate that part in a cell.", "known_error": "These weren't themselves checked against measurements. In 356 oxide cells both constants were a median 2% above those of a method in VASP, whose static constant erred by about 25% against measured oxides. That one was 1.6 to 1.8 times too high for five of nine films with much La or Zr, and only 0.4 to 0.6 of the four highest measured constants, those of Nb₂O₅, SrTa₂O₆, LaLuO₃ and a bismuth borate.", "electronic_dielectric_constant": 3.16, "static_dielectric_constant": 8.37, "mean_born_charges_e": {"Ca": 2.43, "N": -2.24, "O": -1.89, "Si": 3.06}}, "run_times": ["r²SCAN+rVV10 relaxation, perturbation theory with a field and Allen–Feldman sums in our DFT code (101 atoms): 442 s on 16 vCPUs (AMD EPYC)."]}